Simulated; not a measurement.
{"formula": "TlRhBr6", "space_group": "C2/m", "property": "Bader charges", "method": {"name": "r²SCAN+rVV10, with Bader's analysis of the density", "program": "our DFT code", "known_error": "In our tests on over 100 crystals, our DFT code's and VASP's mean charges of an element differed by 0.01 e in the median, and by about 0.3 e at most, in perchlorates, where our DFT code's match a calculation with all the electrons."}, "notes": ["A Bader charge is not an oxidation state: in a salt it's usually smaller, and in an alloy it also counts how the atoms share the space.", "Our own script averages the atoms' charges, and gives any maximum of the density on a bond between two like atoms of a non-metal or metalloid to those atoms.", "The values leave out spin–orbit coupling.", "The remaining notes are on the crystal's structure and ground state.", "In our tests on compounds of Rh, Ir, Pd, Pt or Au with oxygen or a halogen, the gap in r²SCAN+rVV10 was typically 30 to 50% narrower than HSE06's, which may itself be too wide."], "caution": "The crystal's structure or ground state is in some doubt; see the notes after the results.", "values": {"mean_charges_e": {"Tl": 1.09, "Rh": 0.73, "Br": -0.3}, "mean_basin_volumes_Å3": {"Tl": 21.2, "Rh": 14.4, "Br": 35.0}}, "structure": {"cell": {"a": 8.039, "b": 10.219, "c": 6.887, "beta": 110.58}, "sites": [["Tl", "2a", 0, 0, 0], ["Rh", "2c", 0, 0, 0.5], ["Br", "4i", 0.2664, 0, 0.3961], ["Br", "8j", 0.1298, 0.1697, 0.7703]], "relaxed_in": "r²SCAN+rVV10", "starting_structure": "a calculated one from the Alexandria database"}, "ground_state": {"method": "r²SCAN+rVV10", "program": "our DFT code", "energy_above_hull_meV_per_atom": 68, "magnetic_order": "none"}, "notes_on_the_results": {"notes": ["The basins leave out 7% of the cell, where the density is under 0.001 electrons per bohr³.", "The remaining notes are on the crystal's structure and ground state.", "Started from a learned potential's guess instead, DFT relaxes the crystal into another form, with space group C2/m and 30.61 Å³ per atom, which is 18 meV per atom lower, and which the energy above the hull doesn't count."]}, "run_times": {"this_property": ["Our DFT code, r²SCAN+rVV10 single point with Bader charges (8 atoms, 144 k-points): 34 s on 4 vCPUs (Intel Xeon)."]}}